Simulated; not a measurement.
{"formula": "Sr2Ir3In5", "space_group": "Cmc2_1", "property": "plasma frequency and Fermi velocity", "method": {"name": "r²SCAN", "program": "The DFT code and BoltzTraP2 26.3.1", "known_error": "In our tests on 28 metals, its plasma frequencies missed the measured ones by 13% in the median and were mostly too high, most of all in the magnets Fe and FeSn, at 1.7 and 2.6 times the measured."}, "notes": ["BoltzTraP2 interpolated the bands from 600 irreducible k-points. The sums over the Fermi surface are at 300 K, without spin–orbit coupling. The plasma frequency is Drude's, unscreened. All electrons are taken to have one mean free path λ, which isn't calculated. Correlations that make electrons heavier are left out."], "values": {"plasma_frequency_eV": 3.03, "rms_fermi_velocity_1e5_m_per_s": 4.13, "resistivity_times_mean_free_path_1e-16_ohm_m2": 23.0, "lowest_plasma_frequency_eV": 1.7, "highest_plasma_frequency_eV": 4.07, "resistivity_times_mean_free_path_along_best_axis_1e-16_ohm_m2": 12.8, "resistivity_times_mean_free_path_along_worst_axis_1e-16_ohm_m2": 67.6}, "structure": {"cell": {"a": 4.545, "b": 26.718, "c": 7.447}, "sites": [["Sr", "4a", 0, 0.0253, 0], ["Sr", "4a", 0, 0.3261, 0.0621], ["Ir", "4a", 0, 0.1095, 0.7489], ["Ir", "4a", 0, 0.2716, 0.5722], ["Ir", "4a", 0, 0.4505, 0.7861], ["In", "4a", 0, 0.0966, 0.3796], ["In", "4a", 0, 0.2068, 0.8678], ["In", "4a", 0, 0.2123, 0.271], ["In", "4a", 0, 0.3736, 0.5256], ["In", "4a", 0, 0.4484, 0.1693]], "relaxed_in": "r²SCAN", "starting_structure": "a calculated one from the Alexandria database"}, "ground_state": {"method": "r²SCAN", "program": "dft", "energy_above_hull_meV_per_atom": 60, "magnetic_order": "none"}, "notes_on_the_results": {"notes": ["The plasma frequency is 4.07 eV along a, 2.86 along c and 1.70 along b, with a root mean square of 3.03. On their own k-mesh, these sums have 0.47 states per eV and atom at the Fermi level.", "The resistivity times λ is 12.8 × 10⁻¹⁶ Ω m² along a, 26.8 along c and 67.6 along b, with a harmonic mean of 23.0."]}, "run_times": {"this_property": ["r²SCAN single point with band energies, 7 runs (20 atoms, 120 k-points): from 30 s (bands at 43 k-points) to 4.5 min (bands at 320 k-points) on 16 vCPUs, summing to 20 min.", "BoltzTraP2, band interpolation and Boltzmann transport, 4 runs (20 atoms, 12 bands): from 2 s (43 irreducible k-points) to 5 s (600 irreducible k-points) on 4 vCPUs (AMD EPYC), summing to 12 s.", "Together these used 5.4 vCPU-hours."]}}